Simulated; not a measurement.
{"formula": "Al5C3N", "space_group": "P6_3mc", "property": "point defect", "of": {"defect": "interstitial N"}, "method": {"name": "r²SCAN supercell at one k-point, searched from several starting structures in PBEsol, corrected for its size, and set against HSE06's band edges", "program": "VASP 6.6.1, with our DFT code for the band edges and the permittivity, and pydefect 0.10.1 for the correction", "known_error": "This sort of defect wasn't checked systematically, but donors' levels deeper than 0.1 eV were 0.4 eV from measured ones on average, and anion vacancies' 0.6 eV, and localised holes were up to 0.8 eV too deep; formation energies were 0.5 eV off for Schottky and Frenkel pairs, nearly all in halides, and a like calculation of neutral oxygen vacancies was 0.8 eV off."}, "notes": ["Charges from −1 to −3 were calculated, in a supercell of 126 atoms whose images lie 8.7 Å apart. There, at one mean-value k-point, away from Γ, VASP relaxed nine defect structures with PBEsol, and then, with r²SCAN, the best at each charge that the defect held. A relaxation stops, often at its first step in the second functional, once it is predicted to gain under 4 meV more in the first or 8 meV in the second, and that gain is counted. One that runs out of steps may have up to 50 meV left. The size correction (after Kumagai and Oba) uses a static permittivity of 13.8 to 14.4 by axis.", "Aligned by the mean electrostatic potential, HSE06's valence-band top lies 0.52 eV below r²SCAN's, and its conduction-band bottom 0.04 eV below r²SCAN's, whose gap is 1.14 eV with the supercell's settings. Unless it is said below, a deep level stays put while those edges move, so its depth changes by that edge's shift.", "Only its likeliest places were calculated, so a lower one may have been missed. Only the nearest neighbours are listed, so longer bonds may be left out.", "The remaining notes are on the crystal's structure and ground state.", "A real form can lie above another if it is made at high pressure or temperature. DFT can also misrank two forms, as r²SCAN puts rutile above anatase, and hcp Co above bcc.", "The gap in r²SCAN is typically 20 to 30% too narrow, by our tests."], "caution": "Some of these results are doubtful; see the notes after them.", "values": {"host_band_gap_eV": 1.63, "stable_charges": [0, -1], "further_charges_may_be_stable": true, "transition_levels": [{"charges": "0/-1", "above_valence_band_eV": 0.45, "below_conduction_band_eV": 1.18, "kind": "hole localised at the defect"}], "formation_energy_with_fermi_level_at_valence_band_top_eV": {"0": 4.15, "-1": 4.6, "-3": 8.59}, "formation_energy_with_fermi_level_in_mid_gap_eV": 3.78, "growth_for_these_energies": {"favours_the_defect": "most", "chemical_potentials_from_elements_at_0_K_eV": {"N": -2.88}, "in_equilibrium_with": ["the phases into which the crystal would decompose, in its place", "elemental C", "solid AlN from the Materials Project"]}, "opposite_growth": {"chemical_potentials_from_elements_at_0_K_eV": {"N": -3.26}, "in_equilibrium_with": ["the phases into which the crystal would decompose, in its place", "elemental Al", "solid Al₄C₃ from the Materials Project"], "adds_to_formation_energy_eV": 0.39}, "unpaired_electrons": {"0": 1, "-1": 0}}, "structure": {"cell": {"a": 3.289, "c": 21.682}, "sites": [["Al", "2a", 0, 0, 0], ["Al", "2a", 0, 0, 0.1883], ["Al", "2b", "1/3", "2/3", 0.0846], ["Al", "2b", "1/3", "2/3", 0.3028], ["Al", "2b", "1/3", "2/3", 0.8946], ["C", "2a", 0, 0, 0.0985], ["C", "2a", 0, 0, 0.3455], ["C", "2b", "1/3", "2/3", 0.9817], ["N", "2b", "1/3", "2/3", 0.218]], "relaxed_in": "r²SCAN", "starting_structure": "a measured one from the Crystallography Open Database"}, "ground_state": {"method": "r²SCAN", "program": "our DFT code", "energy_above_hull_meV_per_atom": 55, "magnetic_order": "none"}, "notes_on_the_results": {"notes": ["At the level (0/−1) the hole is localised on and around one C (one with 3 Al neighbours). Its energy is taken from the orbital that it empties, in the distorted cell with that orbital filled, since r²SCAN would spread it out, and moves with the valence-band top from r²SCAN to HSE06. In our tests holes that spread this far over their neighbours came out 0.2 to 0.3 eV too deep in a cell of the usual size. It isn't known whether the defect can turn positive, since no starting structure put a second hole into the first one's distortion.", "At a charge of −1, it has 1 C at 1.48 Å. At a charge of 0 the defect has the localised hole. 33% of its orbital is on one C, with 24% on one N and 9% on one Al nearby. The C's 3 bonds to Al, of 1.92 Å, lengthen by between 0.03 and 0.08 Å.", "At a charge of −3 it or the atoms near it can rearrange, but the best such structure that was found misses being stable by 0.74 eV where it comes nearest: it has 6 Al at 1.93 to 2.14 Å.", "These energies put the crystal 55 meV per atom above its competing phases of other formulas, so it is taken as level with them, which narrows the chemical potentials' range or fixes them. From its element at 0 K, whatever else that would form, it costs 2.88 eV less.", "The following capture's numbers are only for information, and aren't settled, since the carrier is loosely trapped, and in GaN such a one's emission came out 0.8 eV too low. At a charge of 0 the defect can capture an electron from the conduction-band bottom, which frees 1.18 eV. The atoms then move, by 1.3 amu^½ Å in mass-weighted distance, and give 0.59 eV to phonons, so the emission peaks at 0.59 eV. Of that relaxation, 0.09 eV is the correction for the cell's size, mostly for the ions' polarisation beyond it. The motion and its forces are only those within the cell. By the forces that set off that motion, the phonons' mean energy is 103 meV, and so the Huang–Rhys factor is 5.7. That makes the band 0.58 eV wide at half its height in the cold, and 0.59 eV at 300 K. The two states' parabolas cross 0.15 eV up, which is the classical barrier to capture without light. Any error in HSE06's gap passes into these energies.", "No run was made at a positive charge, since the search stops where PBEsol shows no level of the defect's own for more holes, so such a state isn't ruled out.", "N₂ is taken as no richer than at 1000 K and 1 bar, and all else is at 0 K. No growth is in equilibrium with so unstable a crystal. Its own atoms' chemical potentials are on average 0.05 eV higher than those that are used, and one element's may be several times that, which would shift the formation energies, but not the levels.", "The remaining notes are on the crystal's structure and ground state.", "Another structure of this formula, one from the Materials Project in space group P6_3/mmc, lies 9 meV per atom below the crystal."]}, "run_times": {"this_property": ["Our DFT code, r²SCAN single point (18 atoms, 98 k-points): 10 s on 4 vCPUs (AMD EPYC).", "Our DFT code, HSE06 single point (18 atoms, 128 k-points): 36 s on 16 vCPUs (AMD EPYC).", "Our DFT code, r²SCAN single point with band energies (18 atoms, 162 k-points, bands at 4 k-points): 32 s on 4 vCPUs (Intel Xeon).", "Our DFT code, r²SCAN DFPT Γ-point phonons, permittivity and Born charges with their ground state (18 atoms, 128 k-points, further k-points of its own for the field's response): 39 s on 16 vCPUs (AMD EPYC).", "pydefect, finite-size charge corrections, 15 runs: 2 to 7 s each on 4 vCPUs (AMD EPYC), summing to 49 s.", "Its runs, timed or not, include those on the perfect crystal, and any on an element, but not those behind its hull of competing phases."]}}